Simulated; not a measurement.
{"formula": "La2ZnTiO6", "space_group": "R-3", "property": "elastic stiffness", "method": {"name": "r²SCAN, from the stresses under small strains with the atoms relaxed, at 0 K", "program": "dft", "known_error": "In our tests of r²SCAN on semiconductors and insulators without moments, the bulk modulus was typically 6% from the measured one (167 crystals), and the shear modulus 4%, mostly too high (57)."}, "notes": ["The remaining notes are on the crystal's structure and ground state.", "In a wide-gap oxide of Ti, V, Nb, Ta, Mo or W, the gap in r²SCAN is typically 0 to 15% below the measured edge of absorption, by our tests."], "caution": "Some of these results are doubtful; see the notes after them.", "values": {"bulk_modulus_GPa": null, "shear_modulus_GPa": null, "young_modulus_GPa": null, "poisson_ratio": null, "elastically_stable": null, "elastic_constants_GPa": null, "density_g_per_cm3": 6.59}, "structure": {"cell": {"a": 5.623, "c": 13.456}, "sites": [["La", "6c", 0, 0, 0.2498], ["Zn", "3a", 0, 0, 0], ["Ti", "3b", 0, 0, 0.5], ["O", "18f", 0.0134, 0.432, 0.2485]], "relaxed_in": "r²SCAN", "starting_structure": "a calculated one from the Alexandria database"}, "ground_state": {"method": "r²SCAN", "program": "dft", "energy_above_hull_meV_per_atom": 10, "magnetic_order": "none"}, "notes_on_the_results": {"notes": ["A strain of about 1% moves atoms by up to 0.25 Å, too far for the stresses to be taken as linear in it, so there are no reliable elastic constants. The crystal is very soft along that motion, or unstable. Atoms of the site O move furthest, one of them roughly along [11−1], under the strain ε₃ = +1%, ε₄ = +1.5% (x along a and y in the plane of a and b).", "A linear fit to the stresses all the same gives, in GPa, C₁₁ = 241, C₁₂ = 145, C₁₃ = 126, C₃₃ = 236, C₄₄ = 66.4, C₁₄ = 0.3, C₁₅ = 6.5 (atoms relaxed under strains of about 1%, x along a and y in the plane of a and b). Hill's mean of those gives a bulk modulus of 167 GPa and a shear modulus of 56.8 GPa. These numbers may be far off, and don't count as results.", "The remaining notes are on the crystal's structure and ground state.", "The crystal lies 10 meV per atom above another structure of this formula, a measured one (COD 2100561) in space group P2_1/c."]}, "run_times": {"this_property": ["r²SCAN relaxation in a fixed cell for the elastic constants, 4 runs (10 atoms, 162 k-points): from 16 s (7 steps) to 28 s (9 steps) on 16 vCPUs (AMD EPYC), summing to 86 s."]}}